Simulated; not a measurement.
{"material": "amorphous Ga₂O₃", "defect": "In in place of Ga", "method": "These results are calculated by density functional theory, in the hybrid HSE06 unless a key names another functional. The film is modelled by 6 periodic cells, with no surface, which were chosen from 8 for a low energy and a wide gap. First the learned potential PET-MAD-S 1.6 quenched them from the melt at about 50 K/ps, with springs to keep hot anions from pairing. r²SCAN then aged each by keeping whichever of over 100 local disturbances lowered it, and r²SCAN+rVV10 relaxed it to zero stress. Plain r²SCAN then relaxed its atoms once more. Each site is a random Ga atom of a cell. The film only relaxes about the defect, and isn't melted or annealed with it, so an impurity that was there during growth may be bonded otherwise. Our plane-wave PAW DFT code relaxed each charge at fixed volume and spin, first in r²SCAN (500 eV) from distorted starts and from the neighbouring charges' structures, and then in HSE06 (450 eV) from the best of those, at the k-point (¼, ¼, ¼), with Γ too for the band edges. Spin–orbit coupling and zero-point motion are left out. Charged cells have Kumagai and Oba's correction, and vertical levels that of Gake et al., both in our own code, with the film's dielectric constants from perturbation theory in r²SCAN, at Γ in one to three of its cells.", "known_error": "In our tests, mostly on vacancies, H and main-group guests in oxides and nitrides, a site's thermodynamic level in HSE06 moved by 0.05 eV in VASP at the same structures (root mean square), by 0.2 in a cell four times as large, and by 0.2 with 60% more starts, which moved a mean of six sites by 0.1. Most hardly moved, and a few by 1 eV or more. Those starts moved HSE06's vertical levels by 0.4 eV, and formation energies in both HSE06 and r²SCAN by 0.2, apart from two sites in Si₃N₄. Where we compared them, HSE06's gaps of such cells lay from about 1.5 eV under measured ones (SiO₂ and AlN) to about 1 over (Nb₂O₅), so whether a level near an edge is in a real film's gap isn't settled.", "check_against_measurements": "In HSE06, eleven vertical levels in amorphous oxides were 0.9 eV from measured absorption, photoemission and detrapping energies (root mean square), which misses our bar of 0.6, though an absorption also has the attraction that these leave out. The error in a change was 1.2 eV, against 2.1 for predicting none. HSE06's thermodynamic levels in two silicate glasses failed against redox potentials in melts: under 80% of pairs were in order, and changes were worse than predicting none. A melt compensates each charge and these cells don't, and the errors follow the defect's charge, by about 1 eV for each unit.", "definitions": "A level is the Fermi level at which two relaxed charges are equal in energy, whatever barrier lies between them. A vertical level keeps the atoms of its first charge, and has no attraction between electron and hole. Each method's edges are its own highest filled and lowest empty levels of the same cell with nothing added. They can be tail states, and they and the film's own traps can lie on the miscoordinated atoms that a fast quench leaves. U is the level at which a charge gains an electron less that at which it loses one. It is given only at sites where every carrier is on or beside the defect, and the spin on the In changes in both steps with no bond between anions made or broken, so its mean needn't be the difference of the mean levels. A carrier counts as spread if under about half of it lies in a sphere of 15 atoms' volume. So small a cell can't hold a shallow, hydrogen-like state. A state with no unpaired electron is spin-restricted. Each method has its own state of each charge, which is the lowest that it found, except that one with a spread carrier has to be 0.7 eV lower to count, and one with a carrier trapped elsewhere 0.5 eV. Charges that weren't tried can be lower, as the film itself can trap further carriers. A bond is any contact within 0.45 Å of the covalent radii's sum that no third atom bridges at over 80°. Formation energies have the Fermi level at the method's own valence edge, and exchange atoms with tetragonal In and α-Ga. They leave out what the glass itself gained, where undoing the defect shows a gain. If the In held all the change, its formal valence would be the charge plus 3. An atom's spin or share is that in its Voronoi cell.", "charges_tried": ["+1", "0", "−1", "−2"], "site": "4 of 6", "place_angstrom": [4.71, 10.16, 2.38], "bonds_of_the_Ga_that_was_there_in_r2scan": "O at 1.82, O at 1.82, O at 1.83, O at 1.86 Å", "the_host_cells_atoms_by_number_of_bonds_in_r2scan": {"Ga": {"4": 15, "5": 23, "6": 4}, "O": {"3": 53, "4": 10}}, "structure_before_relaxing_made_from_the_r2scan_host": {"lattice_angstrom": [[10.569, -0.073, -0.268], [-0.071, 10.594, 0.08], [-0.266, 0.076, 10.57]], "positions_angstrom": {"Ga1": [5.75, 8.42, 4.75], "Ga2": [0.6, 3.63, 4.98], "Ga3": [1.84, 9.27, 3.07], "Ga4": [3.6, 7.51, 6.93], "Ga5": [6.19, 9.57, 7.2], "Ga6": [1.08, 9.78, 0.24], "Ga7": [9.38, 9.26, 2.07], "Ga8": [5.06, 2.81, 3.34], "Ga9": [3.12, 1.49, 0.92], "Ga10": [7.86, 6.61, 6.37], "Ga11": [5.91, 2.19, 6.37], "Ga12": [7.28, 0.48, 4.23], "Ga13": [10.01, 6.97, 4.43], "Ga14": [1.47, 3.83, 9.96], "Ga15": [7.93, 7.07, 0.19], "Ga16": [7.8, 3.69, 4.24], "Ga17": [5.35, 0.47, 9.79], "Ga18": [3.54, 5.74, 9.87], "Ga19": [9.54, 4.31, 1.7], "Ga20": [6.12, 4.52, 1.06], "Ga21": [9.98, 2.07, 9.99], "Ga22": [9.15, 9.82, 6.56], "Ga23": [0.94, 1.61, 7.55], "Ga24": [0.95, 8.21, 8.66], "Ga25": [3.84, 2.69, 8.31], "Ga26": [8.58, 10.05, 9.67], "Ga27": [7.16, 2.46, 9.34], "Ga28": [0.76, 6.53, 0.89], "Ga29": [4.34, 7.13, 2.34], "Ga30": [9.33, 5.62, 9.03], "Ga31": [2.49, 4.43, 2.23], "Ga32": [7.83, 1.65, 1.48], "Ga33": [2.11, 6.01, 4.49], "Ga34": [7.45, 6.41, 3.06], "Ga35": [10.12, 1.03, 3.78], "Ga36": [4.97, 4.96, 5.73], "Ga37": [6.31, 5.44, 8.51], "Ga38": [8.95, 3.47, 7.28], "Ga39": [2.84, 1.27, 5.24], "Ga40": [1.12, 9.18, 5.79], "Ga41": [4.0, 8.6, 9.93], "O42": [0.43, -0.04, 6.88], "O43": [8.92, 7.64, 2.99], "O44": [-0.41, 0.32, 0.46], "O45": [7.54, 6.81, 8.97], "O46": [5.89, 4.25, 4.35], "O47": [6.12, 6.02, 6.78], "O48": [4.56, 4.07, 2.01], "O49": [2.29, 5.37, 0.38], "O50": [9.59, 3.0, 3.75], "O51": [5.73, 6.98, 3.63], "O52": [3.86, 1.63, 9.93], "O53": [7.19, 0.71, 10.33], "O54": [4.38, 1.34, 2.3], "O55": [2.17, 10.56, 1.52], "O56": [2.04, 2.95, 1.13], "O57": [0.43, 5.53, 5.16], "O58": [4.7, 8.76, 6.19], "O59": [2.31, 4.08, 4.12], "O60": [7.86, 4.58, 2.51], "O61": [4.3, 7.1, 0.54], "O62": [6.68, 6.37, 1.3], "O63": [6.91, 2.1, 3.29], "O64": [10.26, 9.3, 9.02], "O65": [3.53, 6.12, 5.72], "O66": [3.68, 8.76, 2.95], "O67": [2.22, 9.07, 9.74], "O68": [0.75, 8.31, 1.51], "O69": [6.37, 0.44, 5.93], "O70": [5.17, 9.58, 8.74], "O71": [8.52, 0.3, 2.54], "O72": [7.92, 9.82, 7.95], "O73": [8.43, 8.77, 0.51], "O74": [5.74, 1.76, 8.3], "O75": [0.14, 10.06, 3.44], "O76": [9.33, 5.82, 0.39], "O77": [2.75, 1.69, 7.1], "O78": [1.07, 1.89, 9.39], "O79": [8.8, 1.91, 8.52], "O80": [5.22, 4.94, 9.88], "O81": [4.89, 3.67, 7.04], "O82": [0.3, 6.75, 9.53], "O83": [6.77, 2.88, 0.52], "O84": [4.49, 2.01, 4.93], "O85": [3.97, 7.07, 8.64], "O86": [7.25, 8.35, 5.93], "O87": [0.05, 3.09, 6.8], "O88": [1.87, 8.08, 7.09], "O89": [2.86, 4.19, 8.85], "O90": [5.04, 9.78, 0.63], "O91": [2.44, 10.11, 4.85], "O92": [8.91, 0.4, 5.08], "O93": [0.57, 5.19, 2.26], "O94": [6.11, 9.78, 3.55], "O95": [9.38, 2.64, 0.97], "O96": [9.92, 8.24, 5.85], "O97": [7.6, 4.12, 8.68], "O98": [9.11, 5.48, 7.18], "O99": [8.26, 5.86, 4.7], "O100": [1.15, 1.82, 4.69], "O101": [10.25, 3.99, 9.39], "O102": [7.62, 3.04, 6.01], "O103": [1.25, 7.81, 4.33], "O104": [2.91, 6.18, 2.83], "In105": [4.71, 10.16, 2.38]}}, "gap_in_hse06_ev": 3.67, "gap_in_r2scan_ev": 2.52, "levels": [{"charges": "+1/0", "above_valence_edge_in_hse06_ev": 0.76, "below_conduction_edge_in_hse06_ev": 2.92, "above_valence_edge_in_r2scan_ev": -0.42, "notes_on_hse06": ["Here a carrier lies mainly on the film's atoms beyond the defect's first neighbours at charge +1, in a trap that the film has anyway or that the defect made."]}, {"charges": "0/−1", "above_valence_edge_in_hse06_ev": 5.11, "below_conduction_edge_in_hse06_ev": -1.44, "notes_on_hse06": ["Here it lies above the conduction edge, so charge −1 is at best metastable."]}, {"charges": "−1/−2", "above_valence_edge_in_hse06_ev": 3.48, "below_conduction_edge_in_hse06_ev": 0.19, "notes_on_hse06": ["Here neither charge is the lowest anywhere in the gap."]}, {"charges": "0/−2", "above_valence_edge_in_hse06_ev": 4.3, "below_conduction_edge_in_hse06_ev": -0.62, "above_valence_edge_in_r2scan_ev": 3.38, "notes_on_hse06": ["Here it lies above the conduction edge, so charge −2 is at best metastable."]}], "vertical_levels": [{"from_charge": "−1", "to_charge": "0", "above_valence_edge_in_hse06_ev": 2.61, "below_conduction_edge_in_hse06_ev": 1.06}, {"from_charge": "−2", "to_charge": "−1", "above_valence_edge_in_hse06_ev": 2.27, "below_conduction_edge_in_hse06_ev": 1.4}], "u_by_charge_in_hse06_ev": {"−1": -1.63}, "states_in_hse06": [{"charge": "+1", "unpaired_electrons": 1, "carriers": "some trapped elsewhere in the film", "lowest_of_the_charges_tried_at_fermi_levels": "below 0.76 eV", "formation_energy_in_r2scan_ev": 1.66, "correction_included_in_hse06_ev": 0.21, "bonds_of_the_added_In": "O at 2.06, O at 2.08, O at 2.10, O at 2.12, O at 2.28, O at 2.29 Å", "atoms_with_most_spin": [{"atom": "O64", "spin": 0.67, "from_the_added_atom_angstrom": 6.7, "bonds": "Ga at 1.85, Ga at 2.08, Ga at 2.21 Å"}, {"atom": "O42", "spin": 0.31, "from_the_added_atom_angstrom": 6.2, "bonds": "Ga at 1.87, Ga at 2.01, Ga at 2.01 Å"}], "other_minima": [{"uncorrected_energy_over_this_in_hse06_ev": 0.55, "unpaired_electrons": 1, "carriers": "on or beside the defect"}, {"uncorrected_energy_over_this_in_hse06_ev": 1.0, "unpaired_electrons": 1, "carriers": "on or beside the defect"}], "unpaired_electrons_tried_in_either_method": [1], "starts": {"HSE06": 5, "r²SCAN": 14}, "largest_force_ev_per_angstrom": 0.03, "relaxed_positions_of_atoms_that_moved_over_0.15_angstrom": {"Ga3": [1.83, 9.0, 3.31], "Ga6": [1.39, 9.87, 0.55], "Ga8": [5.1, 2.79, 3.17], "Ga9": [3.34, 1.71, 0.68], "Ga11": [6.36, 2.22, 6.65], "Ga14": [1.53, 3.93, 9.76], "Ga19": [9.49, 4.33, 1.54], "Ga21": [10.17, 2.03, 9.99], "Ga22": [9.02, 9.69, 6.63], "Ga25": [3.8, 2.69, 8.1], "Ga27": [7.36, 2.58, 9.46], "Ga28": [1.13, 6.58, 1.02], "Ga30": [9.38, 5.75, 9.1], "Ga38": [9.17, 3.62, 7.4], "Ga39": [2.79, 1.12, 5.12], "Ga40": [1.03, 9.03, 5.94], "O42": [0.38, -0.1, 7.04], "O44": [-0.14, 0.17, 0.17], "O45": [7.42, 7.0, 8.96], "O46": [5.91, 4.04, 4.36], "O48": [4.59, 4.27, 2.04], "O49": [2.37, 5.41, 0.21], "O50": [9.58, 2.83, 3.74], "O52": [3.86, 1.61, 9.62], "O53": [7.28, 0.77, 10.44], "O54": [4.95, 1.7, 1.6], "O55": [2.5, 10.84, 1.6], "O56": [2.13, 3.03, 0.94], "O57": [0.37, 5.38, 5.07], "O60": [7.97, 4.6, 2.62], "O64": [10.01, 9.13, 8.37], "O66": [3.67, 8.66, 3.1], "O68": [1.11, 8.33, 1.6], "O69": [6.25, 0.56, 5.9], "O70": [5.06, 9.72, 8.68], "O72": [7.77, 10.03, 7.99], "O73": [8.61, 8.76, 0.46], "O74": [6.01, 1.86, 8.42], "O75": [0.2, 10.0, 3.3], "O76": [9.02, 5.65, 0.29], "O77": [2.75, 1.65, 6.92], "O78": [1.18, 2.01, 9.28], "O79": [8.93, 1.96, 8.6], "O81": [4.87, 3.36, 6.73], "O82": [0.19, 6.99, 9.84], "O83": [7.08, 3.09, 0.59], "O84": [4.18, 1.42, 4.04], "O88": [1.83, 7.91, 7.18], "O89": [2.97, 4.26, 8.68], "O91": [2.29, 9.93, 4.99], "O93": [0.56, 5.16, 2.08], "O94": [6.22, 9.68, 3.59], "O95": [9.57, 2.56, 0.95], "O98": [9.18, 5.7, 7.27], "O100": [1.08, 1.69, 4.74], "O101": [10.32, 4.11, 9.18], "O102": [7.86, 3.13, 6.07], "O103": [1.22, 7.63, 4.45], "O104": [2.78, 6.18, 2.74], "In105": [4.55, 10.42, 2.52]}}, {"charge": "0", "unpaired_electrons": 0, "lowest_of_the_charges_tried_at_fermi_levels": "above 0.76 eV", "formation_energy_in_r2scan_ev": 1.23, "bonds_of_the_added_In": "O at 2.06, O at 2.08, O at 2.11, O at 2.11, O at 2.28, O at 2.30 Å", "other_minima": [{"uncorrected_energy_over_this_in_hse06_ev": 0.39, "unpaired_electrons": 0}], "unpaired_electrons_tried_in_either_method": [0], "starts": {"HSE06": 3, "r²SCAN": 12}, "largest_force_ev_per_angstrom": 0.026, "relaxed_positions_of_atoms_that_moved_over_0.15_angstrom": {"Ga3": [1.85, 9.05, 3.32], "Ga5": [6.08, 9.68, 7.19], "Ga6": [1.41, 9.89, 0.57], "Ga7": [9.26, 9.23, 2.18], "Ga8": [5.14, 2.79, 3.19], "Ga9": [3.36, 1.69, 0.73], "Ga10": [7.8, 6.74, 6.5], "Ga11": [6.37, 2.28, 6.65], "Ga14": [1.55, 3.85, 9.78], "Ga15": [7.77, 7.12, 0.19], "Ga19": [9.49, 4.39, 1.44], "Ga21": [10.12, 1.96, 9.99], "Ga22": [9.11, 9.76, 6.76], "Ga24": [0.87, 8.39, 8.74], "Ga25": [3.88, 2.68, 8.11], "Ga26": [8.59, 9.91, 9.6], "Ga27": [7.32, 2.59, 9.47], "Ga28": [1.35, 6.6, 1.09], "Ga30": [9.64, 5.86, 9.14], "Ga38": [9.16, 3.67, 7.47], "Ga39": [2.81, 1.15, 5.14], "Ga40": [1.01, 9.13, 5.93], "O44": [-0.16, 0.12, 0.15], "O45": [7.08, 7.18, 9.0], "O46": [5.94, 4.1, 4.33], "O48": [4.55, 4.23, 2.05], "O49": [2.47, 5.26, 0.28], "O50": [9.6, 2.81, 3.77], "O52": [3.85, 1.6, 9.66], "O53": [7.25, 0.83, 10.45], "O54": [5.0, 1.69, 1.61], "O55": [2.51, 10.82, 1.67], "O57": [0.36, 5.42, 5.06], "O60": [8.1, 4.66, 2.67], "O61": [4.17, 7.18, 0.52], "O64": [9.7, 8.84, 8.45], "O66": [3.7, 8.66, 3.13], "O67": [2.12, 9.33, 9.72], "O68": [1.16, 8.36, 1.62], "O69": [6.22, 0.61, 5.9], "O70": [5.02, 9.76, 8.67], "O72": [7.72, 10.22, 7.98], "O74": [5.92, 1.93, 8.42], "O76": [9.0, 5.73, 0.18], "O77": [2.78, 1.67, 6.94], "O78": [1.14, 1.99, 9.28], "O79": [8.91, 2.04, 8.6], "O81": [4.86, 3.39, 6.67], "O82": [0.51, 6.97, 9.86], "O83": [7.1, 3.17, 0.62], "O84": [4.18, 1.45, 4.03], "O86": [7.15, 8.45, 6.07], "O88": [1.77, 8.0, 7.19], "O89": [2.95, 4.22, 8.66], "O91": [2.31, 9.97, 4.96], "O93": [0.57, 5.18, 2.02], "O94": [6.24, 9.7, 3.62], "O95": [9.56, 2.59, 0.93], "O96": [9.85, 8.32, 5.72], "O98": [9.14, 5.81, 7.38], "O99": [8.23, 6.02, 4.85], "O101": [10.35, 4.16, 9.17], "O102": [7.87, 3.18, 6.07], "O103": [1.22, 7.66, 4.43], "O104": [2.77, 6.21, 2.69], "In105": [4.58, 10.42, 2.54]}}, {"charge": "−1", "unpaired_electrons": 1, "carriers": "on or beside the defect", "correction_included_in_hse06_ev": 0.06, "bonds_of_the_added_In": "O at 2.08, O at 2.16, O at 2.18, O at 2.34, O at 2.50 Å", "atoms_with_most_spin": [{"atom": "In105", "spin": 0.38}], "other_minima": [{"uncorrected_energy_over_this_in_hse06_ev": -0.67, "unpaired_electrons": 1, "carriers": "some spread over the cell"}, {"uncorrected_energy_over_this_in_hse06_ev": 0.29, "unpaired_electrons": 1}], "unpaired_electrons_tried_in_either_method": [1], "starts": {"HSE06": 3, "r²SCAN": 20}, "largest_force_ev_per_angstrom": 0.017, "relaxed_positions_of_atoms_that_moved_over_0.15_angstrom": {"Ga1": [5.12, 8.51, 4.42], "Ga3": [1.88, 9.1, 3.16], "Ga6": [1.17, 9.72, 0.33], "Ga7": [9.27, 9.3, 2.18], "Ga8": [4.99, 3.0, 3.2], "Ga9": [2.95, 1.62, 0.72], "Ga11": [6.32, 2.26, 6.64], "Ga12": [7.13, 0.51, 4.27], "Ga14": [1.5, 3.79, 9.62], "Ga15": [7.82, 7.3, 0.1], "Ga18": [3.64, 5.64, 9.82], "Ga19": [9.46, 4.52, 1.39], "Ga20": [6.39, 4.71, 1.05], "Ga21": [10.19, 2.07, 10.13], "Ga22": [8.99, 9.7, 6.5], "Ga23": [0.94, 1.54, 7.34], "Ga24": [1.09, 8.3, 8.7], "Ga25": [3.86, 2.55, 8.15], "Ga27": [7.27, 2.55, 9.5], "Ga28": [1.65, 6.55, 1.06], "Ga29": [4.49, 6.63, 2.27], "Ga30": [9.74, 5.9, 9.09], "Ga31": [2.21, 4.07, 2.15], "Ga34": [7.41, 6.54, 3.14], "Ga37": [6.48, 5.6, 8.58], "Ga38": [9.12, 3.58, 7.52], "Ga39": [2.82, 1.19, 5.05], "O44": [-0.23, 0.32, 0.45], "O45": [7.11, 7.27, 8.93], "O46": [5.92, 4.06, 4.46], "O48": [5.01, 4.79, 2.19], "O49": [2.53, 4.94, 0.34], "O51": [5.69, 6.89, 3.78], "O54": [3.6, 2.8, 1.97], "O55": [2.38, 10.6, 1.58], "O56": [1.43, 2.73, 0.81], "O59": [2.14, 3.99, 4.07], "O60": [7.93, 4.74, 2.48], "O61": [3.89, 7.08, 0.55], "O62": [6.66, 6.67, 1.36], "O64": [10.24, 9.09, 9.17], "O66": [3.78, 8.58, 3.06], "O67": [2.29, 9.3, 9.68], "O68": [1.13, 8.27, 1.56], "O69": [6.26, 0.56, 5.96], "O70": [5.07, 9.67, 8.6], "O72": [7.93, 10.06, 8.0], "O73": [8.55, 8.88, 0.54], "O74": [5.86, 1.86, 8.42], "O76": [9.01, 5.83, 0.09], "O77": [2.77, 1.6, 6.9], "O78": [1.12, 1.93, 9.13], "O79": [8.91, 1.99, 8.71], "O80": [5.37, 5.07, 9.91], "O81": [4.83, 3.37, 6.73], "O82": [0.8, 6.76, 9.72], "O84": [4.32, 1.49, 4.12], "O86": [7.38, 8.5, 6.11], "O89": [3.01, 4.15, 8.64], "O90": [5.2, 9.61, 0.51], "O93": [0.55, 5.18, 1.97], "O95": [9.27, 2.77, 0.85], "O98": [9.09, 5.84, 7.39], "O100": [1.05, 1.72, 4.74], "O101": [10.32, 4.15, 9.07], "O102": [7.85, 3.15, 6.09], "O104": [2.74, 6.08, 2.68], "In105": [4.6, 10.46, 2.32]}}, {"charge": "−2", "unpaired_electrons": 0, "carriers": "on or beside the defect", "formation_energy_in_r2scan_ev": 7.99, "correction_included_in_hse06_ev": 0.32, "bonds_of_the_added_In": "O at 2.09, O at 2.19, O at 2.27, Ga at 2.78 Å", "other_minima": [{"uncorrected_energy_over_this_in_hse06_ev": 0.27, "unpaired_electrons": 0}], "unpaired_electrons_tried_in_either_method": [0, 2], "starts": {"HSE06": 2, "r²SCAN": 32}, "largest_force_ev_per_angstrom": 0.022, "relaxed_positions_of_atoms_that_moved_over_0.15_angstrom": {"Ga1": [5.12, 8.5, 4.36], "Ga7": [9.29, 9.32, 2.18], "Ga8": [5.02, 3.02, 3.29], "Ga14": [1.49, 3.69, 9.74], "Ga15": [7.8, 7.28, 0.11], "Ga18": [3.59, 5.59, 9.83], "Ga19": [9.45, 4.49, 1.4], "Ga20": [6.38, 4.69, 1.04], "Ga21": [10.14, 2.05, 10.15], "Ga22": [9.02, 9.71, 6.51], "Ga23": [0.92, 1.57, 7.37], "Ga28": [1.66, 6.53, 1.07], "Ga29": [4.48, 6.59, 2.26], "Ga30": [9.75, 5.82, 9.12], "Ga31": [2.17, 4.04, 2.23], "Ga34": [7.42, 6.52, 3.15], "Ga37": [6.43, 5.58, 8.56], "Ga38": [9.0, 3.51, 7.5], "O45": [7.07, 7.25, 8.95], "O48": [4.96, 4.71, 2.14], "O49": [2.52, 4.88, 0.42], "O51": [5.67, 6.84, 3.76], "O54": [3.48, 2.68, 2.32], "O56": [1.48, 2.64, 0.87], "O58": [4.75, 8.64, 6.1], "O59": [2.1, 4.06, 4.14], "O60": [7.92, 4.73, 2.49], "O61": [3.82, 7.03, 0.54], "O62": [6.64, 6.63, 1.37], "O64": [10.23, 9.06, 9.14], "O66": [3.83, 8.57, 2.99], "O67": [2.27, 9.25, 9.68], "O68": [1.08, 8.23, 1.55], "O70": [4.98, 9.65, 8.48], "O72": [7.93, 10.04, 8.01], "O76": [9.0, 5.82, 0.1], "O78": [1.04, 1.88, 9.17], "O79": [8.85, 1.97, 8.71], "O80": [5.33, 5.06, 9.91], "O82": [0.82, 6.71, 9.69], "O84": [4.51, 1.99, 4.78], "O86": [7.45, 8.49, 6.13], "O89": [2.94, 4.12, 8.71], "O90": [5.32, 9.41, 0.39], "O93": [0.54, 5.16, 2.0], "O94": [6.35, 9.59, 3.55], "O98": [9.1, 5.78, 7.41], "O101": [10.3, 4.07, 9.19], "O104": [2.74, 6.07, 2.7], "In105": [4.87, 10.41, 2.16]}}]}